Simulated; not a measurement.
{"material": "amorphous SiO₂/largely crystalline HfO₂ with an oxide layer of 75% Na and 25% In", "family": "dipole layers between amorphous silica and largely crystalline hafnia", "design": {"dopant": "In", "codopant": "Na", "share": 75}, "added_cations_1e14_per_cm2": {"In": 1.81, "Na": 5.44}, "method": "Learned potentials made this structure. NEP89 quenched the two films, and PET-MAD relaxed them, and then, with every mass set to 25 u, melted the middle of the stack at 5000 K, held it at 3200 K for 4.5 ps, cooled it to 1400 K in 9 ps and then to 100 K, and relaxed it. r²SCAN at 500 eV (PAW, Γ point, dipole correction) then relaxed it for up to 12 steps, towards 0.12 eV/Å. Atoms tagged 0 stayed where the potentials put them, and those tagged 2 moved as one body. The undoped stacks' and crystalline oxides' values were calculated beforehand in the DFT code, with the same PAW files. A threshold shift is the vacuum step of a blank, which is the same stack with a layer of HfO₂, less this stack's.", "check_against_measurements": "This method missed its check: for six elements, differences between mean shifts were 0.32 V off, where 0.25 was allowed and predicting no change gives 0.44. That supports a large change's direction, and not its size. The other quantities are unchecked. No measured shift was compared for In. No measured shift was compared for Na.", "limits": "There is no silicon channel, gate metal or fixed charge, and the layer was put at the interface by hand. The potentials have no explicit long-range electrostatics. PET-MAD's energies favour large dipoles more than r²SCAN's do, so it probably exaggerates differences between layers. The slab's free faces can set its gap. The melt's height is fixed by an assumed volume for each oxide, which the added thickness mostly repeats.", "note": "This is one small glass. Its step scatters from glass to glass by 0.6 to 1.2 V, depending on the layer, so only the mean of many is a prediction. A state's shares are as the DFT code divides it among the atoms, and another division would give other shares.", "zero_of_the_shifts": "The blank only adds HfO₂ to HfO₂, which should shift nothing, yet its vacuum step lies 0.26 ± 0.05 V from that of the stack with no layer, for an unknown cause. So the zero of these shifts is unsure by about that much, and those from the blank were mostly more negative than the measured ones.", "threshold_shift_of_all_cells_V": {"mean": -1.382, "standard_error": 0.087, "cells": 126, "mean_from_the_stack_with_no_layer": -1.115}, "r2SCAN": {"vacuum_step_hafnia_less_silica_eV": -0.12, "slab_gap_eV": 4.05, "highest_filled_state_shares": {"Si": 0.01, "O": 0.93, "Hf": 0.04, "Na": 0.0, "In": 0.03}, "lowest_empty_state_shares": {"Si": 0.21, "O": 0.67, "Hf": 0.01, "Na": 0.09, "In": 0.02}, "threshold_shift_V": -1.793, "largest_force_left_eV_per_angstrom": 0.064, "dopants": {"In": {"effective_coordination_number": 4.49, "oxygen_bond_angstrom": 2.081, "share_of_its_oxygens_on_Si": 0.62, "share_of_its_oxygens_on_Hf": 0.5}, "Na": {"effective_coordination_number": 4.68, "oxygen_bond_angstrom": 2.365, "share_of_its_oxygens_on_Si": 0.63, "share_of_its_oxygens_on_Hf": 0.48}}, "Si_O_Si_bridges": 42, "oxygens_on_one_Si": 12, "O_O_bonds": 0}, "structure_from_the_learned_potentials": {"cell_angstrom": [10.5, 10.5, 28.0], "elements": "Si Si O O O O Si Si O Si Si Si O O Si O O O O O Si Si Si O Si Si O O Si Si O Si O O O O O Si Si O O O O O O O O O O O Si O Si O O O Si O O O Si O O O O O O O O Si Si O O O O O O O O Hf Hf O Hf Hf O O Hf O O Hf Hf O O O Hf O O O O O O O Hf O O Hf Hf Hf Hf O O Hf Hf O O O Hf Hf O O O O O O Hf O O Hf Hf O O O O Hf O O Hf O O O Hf O Hf O O O O Na O Na In Na In Na O Na Na O", "tags": "01010001011101111101010101100000111011110001101110110101101000011001101012222211222222211221121212121111111222211221222111212212121221111122111111111111111111", "positions_angstrom": [[0.085, 1.847, 6.235], [0.933, 7.958, 9.154], [5.733, 1.923, 8.897], [1.662, 3.689, 11.411], [9.48, 2.924, 5.604], [9.494, 8.159, 6.175], [8.336, 3.964, 6.231], [2.339, 0.944, 13.167], [6.788, 7.422, 5.945], [3.196, 3.195, 11.434], [6.852, 2.119, 10.068], [4.666, 9.317, 13.565], [6.843, 3.628, 5.656], [2.924, 6.631, 11.513], [4.418, 7.165, 11.17], [4.178, 3.997, 12.385], [4.643, 8.896, 15.096], [8.529, 8.393, 10.522], [8.656, 5.58, 6.126], [10.109, 10.256, 15.259], [0.212, 9.227, 6.526], [0.142, 4.168, 11.219], [4.4, 2.756, 8.502], [9.576, 3.64, 12.257], [8.275, 7.118, 6.607], [8.781, 7.081, 9.673], [3.03, 1.618, 11.87], [4.267, 8.167, 5.164], [3.259, 9.254, 5.914], [3.869, 7.798, 8.282], [1.657, 8.867, 5.802], [5.261, 3.991, 5.917], [6.79, 2.003, 13.697], [8.101, 5.792, 10.387], [1.073, 8.276, 10.775], [4.216, 2.88, 5.292], [4.831, 8.071, 12.456], [7.093, 0.747, 12.802], [10.108, 7.174, 14.352], [3.695, 3.237, 9.854], [1.594, 2.156, 5.686], [10.28, 0.24, 6.039], [2.362, 7.375, 8.71], [4.572, 8.014, 9.747], [3.217, 10.037, 13.287], [8.092, 7.309, 8.227], [8.304, 1.68, 9.421], [2.414, 1.845, 14.489], [6.74, 3.608, 10.62], [3.715, 9.208, 7.484], [6.876, 5.112, 11.195], [5.532, 6.02, 10.941], [5.203, 6.975, 5.843], [7.091, 5.168, 12.792], [8.313, 3.641, 7.811], [8.667, 0.354, 13.017], [9.913, 0.825, 14.07], [0.012, 2.103, 7.836], [10.302, 6.817, 9.102], [4.516, 6.73, 7.282], [3.172, 1.799, 5.963], [5.078, 5.465, 5.217], [3.427, 1.845, 7.574], [0.337, 5.799, 11.402], [10.092, 3.694, 9.753], [3.462, 0.288, 5.406], [4.916, 3.97, 7.529], [6.121, 10.005, 13.229], [6.708, 0.967, 11.207], [9.313, 2.744, 8.705], [1.356, 6.973, 11.788], [0.502, 9.185, 8.144], [7.876, 0.493, 16.769], [4.479, 4.196, 21.024], [2.003, 2.441, 22.781], [4.812, 5.946, 22.835], [10.061, 2.439, 22.836], [2.003, 5.943, 22.782], [2.649, 0.265, 16.908], [9.784, 6.236, 17.157], [3.369, 9.443, 21.308], [7.252, 9.444, 22.78], [5.957, 7.692, 22.41], [0.705, 4.188, 22.411], [4.479, 0.694, 21.024], [1.951, 7.694, 20.823], [0.704, 7.69, 22.41], [3.05, 7.684, 17.049], [8.254, 7.687, 16.989], [0.707, 0.689, 22.411], [8.62, 9.442, 21.308], [3.504, 4.268, 17.099], [5.558, 7.937, 17.531], [9.731, 0.69, 21.023], [3.284, 2.196, 16.191], [7.202, 7.689, 20.823], [3.122, 2.356, 19.261], [2.003, 9.441, 22.781], [0.086, 7.782, 15.795], [7.253, 5.945, 22.783], [8.97, 4.409, 17.26], [2.865, 9.429, 19.096], [7.541, 4.153, 18.578], [8.533, 6.072, 19.151], [8.454, 2.406, 19.257], [1.911, 7.562, 18.696], [2.234, 4.124, 18.611], [3.368, 5.945, 21.309], [5.954, 0.692, 22.411], [4.811, 9.442, 22.835], [7.249, 2.441, 22.78], [4.36, 9.596, 17.153], [9.515, 9.485, 17.034], [10.062, 5.94, 22.833], [1.952, 4.192, 20.825], [5.028, 6.068, 15.281], [8.618, 2.439, 21.309], [8.619, 5.94, 21.308], [4.809, 2.446, 22.836], [8.173, 9.42, 19.034], [6.44, 2.621, 17.763], [9.612, 2.248, 14.718], [9.729, 4.188, 21.024], [1.51, 2.595, 17.44], [3.369, 2.444, 21.308], [7.201, 0.692, 20.824], [10.496, 0.324, 18.136], [5.954, 4.194, 22.412], [6.508, 2.109, 15.757], [7.199, 4.194, 20.825], [6.126, 5.624, 18.279], [1.952, 0.694, 20.823], [9.73, 7.691, 21.021], [7.146, 7.572, 18.684], [4.776, 3.048, 15.219], [3.262, 5.965, 19.17], [7.182, 0.79, 18.659], [4.924, 0.851, 16.183], [4.48, 7.694, 21.022], [10.061, 9.44, 22.835], [1.815, 0.775, 18.66], [0.084, 8.088, 18.215], [4.491, 6.117, 17.13], [5.474, 10.364, 18.59], [7.151, 3.998, 15.307], [8.835, 7.809, 13.693], [0.973, 7.389, 13.324], [7.245, 7.873, 12.298], [0.944, 5.648, 18.113], [9.921, 9.29, 12.013], [8.766, 4.063, 14.06], [7.255, 9.761, 9.362], [5.415, 4.529, 13.978], [9.85, 2.299, 16.973], [9.875, 5.644, 14.95], [6.76, 7.637, 15.262], [2.092, 8.668, 15.111], [0.731, 0.586, 13.039]]}, "structure_after_r2SCAN": {"cell_angstrom": [10.5, 10.5, 28.0], "elements": "Si Si O O O O Si Si O Si Si Si O O Si O O O O O Si Si Si O Si Si O O Si Si O Si O O O O O Si Si O O O O O O O O O O O Si O Si O O O Si O O O Si O O O O O O O O Si Si O O O O O O O O Hf Hf O Hf Hf O O Hf O O Hf Hf O O O Hf O O O O O O O Hf O O Hf Hf Hf Hf O O Hf Hf O O O Hf Hf O O O O O O Hf O O Hf Hf O O O O Hf O O Hf O O O Hf O Hf O O O O Na O Na In Na In Na O Na Na O", "tags": "01010001011101111101010101100000111011110001101110110101101000011001101012222211222222211221121212121111111222211221222111212212121221111122111111111111111111", "positions_angstrom": [[0.085, 1.847, 6.235], [0.931, 7.938, 9.138], [5.733, 1.923, 8.897], [1.68, 3.559, 11.448], [9.48, 2.924, 5.604], [9.494, 8.159, 6.175], [8.336, 3.964, 6.231], [2.471, 0.825, 13.076], [6.788, 7.422, 5.945], [3.237, 3.138, 11.42], [6.876, 2.048, 10.045], [4.804, 9.197, 13.489], [6.843, 3.628, 5.656], [3.01, 6.556, 11.428], [4.507, 7.076, 11.106], [4.217, 3.95, 12.357], [4.792, 8.752, 15.007], [8.61, 8.296, 10.539], [8.656, 5.58, 6.126], [10.31, 10.086, 15.121], [0.212, 9.227, 6.526], [0.189, 4.103, 11.21], [4.4, 2.756, 8.502], [9.591, 3.604, 12.222], [8.275, 7.118, 6.607], [8.82, 7.008, 9.646], [3.156, 1.54, 11.796], [4.267, 8.167, 5.164], [3.259, 9.254, 5.914], [3.869, 7.798, 8.282], [1.657, 8.867, 5.802], [5.261, 3.991, 5.917], [6.971, 1.905, 13.582], [8.162, 5.697, 10.323], [1.108, 8.214, 10.754], [4.216, 2.88, 5.292], [4.964, 7.959, 12.387], [7.233, 0.623, 12.716], [10.282, 7.038, 14.298], [3.688, 3.259, 9.834], [1.594, 2.156, 5.686], [10.28, 0.24, 6.039], [2.362, 7.375, 8.71], [4.617, 7.975, 9.717], [3.366, 9.929, 13.188], [8.092, 7.309, 8.227], [8.316, 1.638, 9.357], [2.537, 1.684, 14.423], [6.805, 3.516, 10.64], [3.715, 9.208, 7.484], [6.941, 5.038, 11.159], [5.602, 5.926, 10.832], [5.203, 6.975, 5.843], [7.155, 5.137, 12.748], [8.313, 3.641, 7.811], [8.803, 0.214, 12.923], [10.061, 0.68, 13.97], [0.012, 2.103, 7.836], [10.329, 6.773, 9.036], [4.516, 6.73, 7.282], [3.172, 1.799, 5.963], [5.078, 5.465, 5.217], [3.427, 1.845, 7.574], [0.431, 5.726, 11.332], [10.12, 3.664, 9.744], [3.462, 0.288, 5.406], [4.916, 3.97, 7.529], [6.261, 9.894, 13.169], [6.792, 0.846, 11.136], [9.313, 2.744, 8.705], [1.453, 6.895, 11.725], [0.502, 9.185, 8.144], [8.077, 0.279, 16.626], [4.755, 3.98, 20.878], [2.279, 2.225, 22.635], [5.088, 5.73, 22.689], [10.338, 2.222, 22.69], [2.279, 5.727, 22.636], [2.85, 0.052, 16.779], [10.012, 6.035, 17.083], [3.645, 9.226, 21.162], [7.528, 9.228, 22.634], [6.233, 7.476, 22.264], [0.981, 3.972, 22.265], [4.755, 0.478, 20.878], [2.227, 7.477, 20.677], [0.98, 7.473, 22.264], [3.26, 7.479, 16.929], [8.464, 7.472, 16.865], [0.984, 0.473, 22.265], [8.896, 9.226, 21.162], [3.737, 4.045, 16.976], [5.777, 7.728, 17.404], [10.008, 0.474, 20.877], [3.488, 1.996, 16.1], [7.478, 7.473, 20.677], [3.392, 2.135, 19.104], [2.279, 9.225, 22.635], [0.294, 7.638, 15.73], [7.529, 5.728, 22.637], [9.21, 4.193, 17.111], [3.121, 9.221, 18.949], [7.785, 3.942, 18.434], [8.787, 5.861, 19.0], [8.715, 2.2, 19.106], [2.136, 7.344, 18.57], [2.474, 3.91, 18.489], [3.644, 5.729, 21.162], [6.23, 0.476, 22.265], [5.087, 9.226, 22.689], [7.525, 2.225, 22.634], [4.57, 9.391, 17.086], [9.722, 9.274, 16.918], [10.338, 5.724, 22.687], [2.228, 3.976, 20.679], [5.184, 5.917, 15.188], [8.894, 2.223, 21.163], [8.895, 5.724, 21.162], [5.085, 2.229, 22.69], [8.43, 9.21, 18.883], [6.664, 2.409, 17.654], [9.739, 2.089, 14.635], [10.005, 3.972, 20.878], [1.703, 2.387, 17.365], [3.645, 2.228, 21.162], [7.477, 0.475, 20.678], [10.725, 0.1, 18.002], [6.23, 3.977, 22.266], [6.703, 1.904, 15.664], [7.475, 3.977, 20.679], [6.369, 5.427, 18.164], [2.228, 0.478, 20.677], [10.006, 7.475, 20.875], [7.367, 7.363, 18.55], [4.951, 2.786, 15.054], [3.518, 5.754, 19.028], [7.422, 0.577, 18.537], [5.135, 0.667, 16.136], [4.756, 7.478, 20.876], [10.338, 9.223, 22.689], [2.035, 0.566, 18.537], [0.304, 7.87, 18.124], [4.703, 5.92, 17.044], [5.737, 10.115, 18.501], [7.264, 3.84, 15.271], [8.986, 7.66, 13.668], [1.118, 7.292, 13.268], [7.362, 7.7, 12.299], [1.19, 5.438, 18.0], [10.022, 9.113, 12.046], [8.899, 3.94, 14.078], [7.447, 9.72, 9.352], [5.538, 4.365, 13.924], [10.067, 2.073, 16.877], [10.084, 5.501, 14.875], [6.925, 7.451, 15.18], [2.221, 8.662, 15.092], [0.865, 0.481, 12.912]]}, "run_times": ["melt and quench of 2 cells with the learned potential PET-MAD, 64 runs (158 atoms): 2,750 to 7,012 s each on 4 vCPUs (AMD EPYC, Intel Xeon).", "r²SCAN relaxation, 126 runs (158 atoms): 117 to 786 s each on 16 vCPUs (AMD EPYC, Intel Xeon).", "HSE06 single point, 4 runs (158 atoms): 365 to 646 s each on 16 vCPUs (AMD EPYC)."]}